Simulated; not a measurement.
{"molecule": "MoF2Cl", "what": "The cross section and rate for the ionisation of chlorodifluoromolybdenum by electrons, with its polarisability, in the gas", "formula": "ClF2Mo", "about": "Each species is calculated as one molecule in vacuum, in its lowest form found. Molecules are chosen to fill series, and some have never been made.", "series": ["The ions of MF2Cl, in the gas", "The ions of MoClX2, in the gas", "The ions of MoF2X, in the gas", "The ions of MoFₙCl, in the gas", "The ions of MoF₃₋ₙClₙ, in the gas", "The ions of MoF2Clₙ, in the gas"], "method": {"structure": "The lowest form found of the neutral, a quartet, from starts that the learned potential OrbMol-v2 proposed. It was relaxed in ωB97X-D3(BJ), in PySCF.", "cross_section": "The binary-encounter-Bethe (BEB) model of Kim and Rudd (Phys. Rev. A 50, 3954), a formula with no fitted constant, on the binding and kinetic energies of Hartree–Fock orbitals from PySCF 2.15.1. Those are in def2-TZVP. The level with the largest share (99%) of the orbital that ωB97X-D3(BJ)'s ion lacks is moved to ωB97M-V's vertical ionisation energy, as is any that lies above that, and the others keep Hartree–Fock's energies, which are often too deep. The rates depend strongly on those levels, so they're rougher than the peak. It's the total over all the ions that a collision gives, but leaves out excitation followed by autoionisation. Orbitals of like energies are listed together. Atoms beyond Ne have that basis uncontracted, and SBKJC core potentials, after Huo and Kim (Chem. Phys. Lett. 319, 576). Ionisation from those cores is left out.", "on_G₀W₀'s_levels": "The same sum, on ωB97X-D3(BJ)'s orbitals in that basis, with their binding energies from PySCF's G₀W₀ (density-fitted, by analytic continuation), and with no level moved. Each estimates a band of the photoelectron spectrum, without spin–orbit coupling, though beyond about 20 eV a real band often breaks up into satellites. Levels that DFT puts deeper than 40 eV only keep DFT's energies, and are marked so. A level's make-up is Löwdin's, in the free atoms' orbitals. Each spin has levels of its own, which only roughly stand for the ion's multiplets.", "dipole_and_polarisability": "ωB97M-V without its VV10 term, in PySCF, with all electrons in x2c-TZVPPall and diffuse functions. The polarisability is the electronic part alone, from the dipole in small static fields."}, "checks_against_measurements": ["On 1 measured peak cross section of a transition metal's compound, BEB on Hartree–Fock's levels is off by 0.30 Å² (2.0%), but that is too few to judge. BEB on G₀W₀'s levels is off by 9.7%.", "The rates, and the cross sections away from the peak, aren't checked.", "On 23 measured first photoelectron bands of transition metals' compounds (mostly closed shells), G₀W₀ is off by a mean of 0.25 eV (2.6%) and at most 0.7 eV, which passes the limit of 5% that was set beforehand. Their deeper levels aren't checked.", "On 16 measured polarisabilities (of hydrides, halides, three metallocenes and OsO4), ωB97M-V is off by a mean of 0.31 Å³ (3.6%), which passes the limit of 6% that was set beforehand, as do its trends. It had no case like this one, so this counts as unchecked."], "vertical_ionisation_energy_eV": {"ωB97M-V": 9.68, "PBE0-D3(BJ)": 9.65, "r²SCAN-D4": 9.36, "B2GP-PLYP-D3(BJ)": 9.54, "CCSD(T)": 9.61}, "Hartree–Fock_orbitals_[binding_eV,kinetic_eV,electrons]": [[11.6, 46.5, 1], [11.9, 45.1, 1], [12.5, 72.5, 1, "moved to the ionisation energy"], [13.2, 23.6, 3], [14.5, 28.5, 1], [14.8, 36.1, 1], [14.8, 40.7, 1], [17.3, 82.4, 3], [17.7, 77.8, 3], [18.5, 79.5, 3], [18.9, 77.7, 3], [29.6, 15.9, 2], [42.0, 106.2, 4], [48.9, 51.7, 1], [51.8, 51.2, 2], [55.7, 50.4, 2], [56.9, 49.7, 1], [82.6, 33.2, 1], [86.8, 32.7, 1], [715.2, 1013.4, 4]], "BEB_cross_section_Å²": {"10 eV": 0.0126, "12 eV": 0.113, "15 eV": 0.691, "20 eV": 2.3, "30 eV": 5.08, "50 eV": 7.64, "70 eV": 8.51, "100 eV": 8.71, "200 eV": 7.47, "500 eV": 4.69, "1000 eV": 2.93}, "its_peak": {"eV": 92, "Å²": 8.72}, "BEB_rate_coefficient_for_Maxwellian_electrons_m³_per_s": {"kT = 2 eV": {"value": 1.1e-16, "with_the_methods'_highest_and_lowest_ionisation_energies": [1.1e-16, 1.2e-16]}, "kT = 3 eV": {"value": 1.1e-15, "with_the_methods'_highest_and_lowest_ionisation_energies": [1.1e-15, 1.1e-15]}, "kT = 5 eV": {"value": 8.2e-15, "with_the_methods'_highest_and_lowest_ionisation_energies": [8.2e-15, 8.4e-15]}, "kT = 10 eV": {"value": 5e-14, "with_the_methods'_highest_and_lowest_ionisation_energies": [5e-14, 5e-14]}}, "on_G₀W₀'s_levels": {"G₀W₀_levels_[binding_eV,kinetic_eV,electrons,make-up]": [[9.7, 55.1, 1, "63% Mo 4d, 30% Cl 3p"], [9.8, 71.5, 1, "76% Mo 4d, 21% F 2p"], [10.1, 45.8, 1, "72% Mo 4d"], [12.4, 23.4, 1, "91% Cl 3p"], [12.5, 26.4, 2, "90% Cl 3p"], [13.1, 31.0, 1, "69% Cl 3p, 24% Mo 4d"], [13.5, 33.6, 1, "79% Cl 3p"], [13.7, 38.2, 1, "70% Cl 3p"], [15.2, 82.4, 4, "95% F 2p"], [15.7, 76.0, 3, "83% F 2p"], [16.4, 78.4, 4, "79% F 2p"], [16.7, 78.9, 1, "81% F 2p"], [25.0, 16.0, 2, "91% Cl 3s"], [36.2, 108.1, 4, "91% F 2s"], [45.0, 51.1, 1, "100% Mo 4p", "DFT's"], [46.9, 50.2, 2, "96% Mo 4p", "DFT's"], [48.6, 50.2, 3, "97% Mo 4p", "DFT's"], [73.5, 33.2, 1, "99% Mo 4s", "DFT's"], [75.5, 33.1, 1, "99% Mo 4s", "DFT's"], [673.9, 1012.9, 4, "100% F 1s", "DFT's"]], "BEB_cross_section_Å²": {"10 eV": 0.0241, "12 eV": 0.311, "15 eV": 1.2, "20 eV": 3.41, "30 eV": 6.6, "50 eV": 9.39, "70 eV": 10.3, "100 eV": 10.4, "200 eV": 8.74, "500 eV": 5.42, "1000 eV": 3.36}, "its_peak": {"eV": 87, "Å²": 10.4}, "BEB_rate_coefficient_for_Maxwellian_electrons_m³_per_s": {"kT = 2 eV": 2e-16, "kT = 3 eV": 1.7e-15, "kT = 5 eV": 1.2e-14, "kT = 10 eV": 6.6e-14}, "agreement": "Its first level, at 9.68 eV, is within 1% of ωB97M-V's vertical ionisation energy without its spin–orbit shift. Its peak is 19% above that on Hartree–Fock's levels, and its rate at kT = 3 eV is 64% above theirs."}, "in_ωB97M-V": {"dipole_moment_D": 0.17, "mean_polarisability_Å³": 7.6}, "atoms_in_ωB97X-D3(BJ)_Å": "Mo 0.000 0.000 0.000; F 0.435 -1.797 0.101; F -1.666 0.550 -0.592; Cl 1.525 1.546 0.589", "run_times": ["ωB97X-D3(BJ) relaxations of a neutral species, with its vibrations, and its single points in four functionals and with spin–orbit coupling, and its ions at that structure, its Hartree–Fock orbitals and its dipole in small fields, in PySCF (4 atoms): 447 s on 4 vCPUs (Intel Xeon).", "ωB97X-D3(BJ) single points of a neutral and its cation, with the neutral's Hartree–Fock orbitals and G0W0 levels, in PySCF (4 atoms): 98 s on 4 vCPUs (Intel Xeon)."]}